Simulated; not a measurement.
{"formula": "CuGaTeSe", "space_group": "Cc", "property": "doping limits", "method": {"name": "r²SCAN+rVV10 supercells of the charged native defects, at one k-point, corrected for their size, and set against HSE06's band edges", "program": "VASP 6.6.1, with our DFT code for the band edges and the permittivity, and pydefect 0.10.1 for the correction", "known_error": "Where two crystals' limits differed by 0.75 eV or more, the one with the lower value had reached the higher measured carrier density in 26 of 26 p-type pairs, mostly against three oxides, and 36 of 47 n-type ones, and in wide gaps the limits can be too hopeful by 0.7 eV or more."}, "notes": ["The limits are from vacancies of Cu, Ga, Te and Se; interstitial Cu, Ga, Te and Se; the antisites Se on Cu, Se on Ga, Te on Cu, Te on Ga, Cu on Se, Cu on Te, Ga on Se, Ga on Te, Ga on Cu and Cu on Ga. Net charges are in brackets, with any spin. With its electrons paired, each is taken at its usual charges, or, if it has none, at growing charges of both signs, up to one that is too great for it, and beyond 4 only as far as its ions' full charges lead. Unpaired electrons are tried where one of those states has a level for them. A listed state needn't be the defect's stable one anywhere in the gap, and at a high charge may include carriers that the host traps beside it. The supercell has 48 atoms, and its images lie 10.8 Å apart. There, at one mean-value k-point, away from Γ, VASP relaxed 90 defect structures with PBEsol, and then, with r²SCAN+rVV10, each defect's best at each charge that it held. A relaxation stops, often at its first step in the second functional, once it is predicted to gain under 4 meV more in the first or 8 meV in the second, and that gain is counted. One that runs out of steps may have up to 50 meV left. The size correction (after Kumagai and Oba) uses a static permittivity of 12.4 to 13.5 by axis.", "A limit is the Fermi level at which the first of these native defects costs nothing, and says nothing of whether a dopant dissolves or is shallow.", "The remaining notes are on the crystal's structure and ground state.", "r²SCAN+rVV10 puts Cu's and Ag's filled d levels too high, so such a compound's gap is typically 0.6 to 1.1 eV too narrow, and can close."], "caution": "Some of these results are doubtful; see the notes after them.", "structure": {"cell": {"a": 8.189, "b": 8.187, "c": 7.026, "beta": 125.01}, "sites": [["Cu", "4a", 0, 0.138, 0], ["Ga", "4a", 0.0242, 0.3854, 0.4995], ["Te", "4a", 0.1337, 0.1195, 0.7503], ["Se", "4a", 0.1417, 0.3725, 0.2492]], "relaxed_in": "r²SCAN+rVV10", "starting_structure": "a calculated one from the Open Quantum Materials Database"}, "values": {"host_band_gap_eV": 1.36, "p_type_limit_above_valence_band_eV": -0.26, "n_type_limit_below_conduction_band_eV": 0.64, "growth_for_these_limits": "the best for each doping"}, "ground_state": {"method": "r²SCAN+rVV10", "program": "our DFT code", "energy_above_hull_meV_per_atom": 14, "magnetic_order": "none"}, "notes_on_the_results": {"notes": ["Aligned by the mean electrostatic potential, HSE06's valence-band top lies 0.47 eV below r²SCAN+rVV10's, and its conduction-band bottom 0.23 eV above r²SCAN+rVV10's, whose gap is 0.67 eV with the supercell's settings. These values leave out spin–orbit coupling, which narrows the ground state's gap by 0.08 eV. The chemical potentials are bounded by the crystal's competing phases, calculated in our DFT code with r²SCAN+rVV10 at 0 K. Any lower form of its own formula is ignored. These energies put the crystal 14 meV per atom above its competing phases of other formulas, which is within the functional's error, so it is taken as level with them, which narrows the chemical potentials' range or fixes them.", "p-type limit: −0.26 eV, counted from the valence-band top into the gap, and so inside the band. Only with the Fermi level there would Ga on Cu (2+) cost nothing. By HSE06's edges that is too near the edge to tell whether p-type doping is hindered. This is with chemical potentials, counted from the elements at 0 K, of −0.16 eV for Cu, −1.12 eV for Ga, 0.00 eV for Te and −0.48 eV for Se, in equilibrium with elemental Te, solid CuGaSe₂ from the Materials Project, solid CuGaTe₂ from the Materials Project and solid Cu₂GaTe₃ from Alexandria. The limit depends on how stable solid Cu₂GaTe₃ really is, for which only a predicted structure was used.", "In that growth, with the Fermi level at the valence-band top, the formation energies, in the order in which the donors would pin it, are 0.53 eV for Ga on Cu (2+), 0.88 eV for interstitial Cu (+), 2.68 eV for Te on Cu (3+), 2.30 eV for interstitial Ga (2+, spin 1/2), 3.53 eV for interstitial Ga (3+), 1.25 eV for Te on Ga (+), 2.50 eV for the Te vacancy (2+), 2.52 eV for the Se vacancy (2+), 1.56 eV for Ga on Cu (+, spin 1/2), 1.83 eV for Se on Ga (+), 2.16 eV for Te on Cu (+), 2.31 eV for Se on Cu (+), 2.39 eV for interstitial Ga (+), 2.62 eV for Cu on Te (+), 3.06 eV for Cu on Se (+), 3.24 eV for the Te vacancy (+, spin 1/2), 3.67 eV for Ga on Te (+) and 3.72 eV for Ga on Se (+). Where a defect costs more at a greater charge, by these energies it never takes that charge with the Fermi level in the gap. Ga on Cu (2+) has 2 Se at 2.46 Å and 2 Te at 2.61 Å, where Cu had 2 Se at 2.40 Å and 2 Te at 2.55 Å.", "n-type limit: 0.64 eV, counted from the conduction-band bottom into the gap. With the Fermi level there, the Cu vacancy (−) costs nothing. This is with chemical potentials, counted from the elements at 0 K, of 0.00 eV for Cu, −0.97 eV for Ga, −0.16 eV for Te and −0.64 eV for Se, in equilibrium with elemental Cu, solid CuGaSe₂ from the Materials Project, solid CuGaTe₂ from the Materials Project and solid Cu₂GaTe₃ from Alexandria.", "In that growth, with the Fermi level at the conduction-band bottom, the formation energies, in the order in which the acceptors would pin it, are −0.64 eV for the Cu vacancy (−), −1.11 eV for Cu on Ga (2−), −0.66 eV for the Ga vacancy (3−), −0.17 eV for Cu on Ga (−, spin 1/2), 0.12 eV for the Ga vacancy (2−, spin 1/2), 1.28 eV for the Se vacancy (2−), 2.15 eV for Cu on Se (3−), 2.60 eV for Cu on Te (3−), 2.62 eV for Ga on Te (3−), 1.79 eV for the Te vacancy (2−), 2.80 eV for Ga on Se (3−), 2.26 eV for Ga on Te (2−, spin 1/2), 2.50 eV for Ga on Se (2−, spin 1/2), 3.22 eV for interstitial Se (2−), 3.48 eV for interstitial Te (2−), 1.96 eV for Cu on Se (−), 1.98 eV for the Se vacancy (−, spin 1/2), 1.99 eV for the Te vacancy (−, spin 1/2), 2.15 eV for Cu on Te (−), 2.22 eV for Ga on Te (−), 2.44 eV for Ga on Se (−), 3.12 eV for interstitial Se (−, spin 1/2) and 3.57 eV for interstitial Te (−, spin 1/2). Where a defect costs more at a greater charge, by these energies it never takes that charge with the Fermi level in the gap. Around the Cu vacancy (−), its 2 nearest Se (at first 2.40 Å away) move about 0.1 Å inwards, and its 2 nearest Te (at first 2.55 Å away) move about 0.15 Å inwards.", "The Se vacancy (+), Se on Cu (3+), Se on Cu (2+), Se on Ga (3+), Se on Ga (2+), Te on Cu (2+), Te on Ga (3+), Te on Ga (2+), Cu on Se (3+), Cu on Se (2+), Cu on Te (3+), Cu on Te (2+), Ga on Se (3+), Ga on Se (5+), Ga on Se (2+), Ga on Se (4+), Ga on Te (3+) and Ga on Te (2+) are left out, since each doesn't hold that charge here, and takes electrons from the valence band or from distant atoms. Cu on Se (2−), Cu on Te (2−) and Cu on Te (4−) are left out, since each doesn't hold that charge here, and gives electrons to the conduction band or to distant atoms. Whether a defect holds a charge was tested only in PBEsol or r²SCAN, so a state that is left out might be held with the Fermi level between r²SCAN's band edge and HSE06's. The p-type limit lies beyond r²SCAN's own band edge, so such a state could pin the Fermi level sooner. A hole or an electron in a wide orbital that is made of a band's own states is taken to move with that band's edge from r²SCAN to HSE06. The formation energies above include that change, which is 0.93 eV for interstitial Ga (3+), 0.93 eV for Cu on Se (+), 0.93 eV for Ga on Se (+), 0.93 eV for Ga on Te (+), 0.47 eV for the Se vacancy (−, spin 1/2), 0.47 eV for the Ga vacancy (2−, spin 1/2) and 0.47 eV for Cu on Ga (−, spin 1/2)."]}, "run_times": {"this_property": ["Our DFT code, r²SCAN single point, 2 runs (8 atoms): 7 s (60 k-points) and 16 s (200 k-points) on 4 vCPUs (AMD EPYC).", "Our DFT code, r²SCAN single point with band energies (8 atoms, 128 k-points, bands at 172 k-points): 19 s on 16 vCPUs (AMD EPYC).", "Our DFT code, r²SCAN single point with band energies (8 atoms, 128 k-points, bands at 5 k-points): 12 s on 4 vCPUs (AMD EPYC).", "Our DFT code, HSE06 single point with band energies (8 atoms, 75 k-points, bands at 2 k-points): 2.0 min on 16 vCPUs (AMD EPYC).", "Our DFT code, r²SCAN single point with band energies (8 atoms, 100 k-points, bands at 4 k-points): 14 s on 4 vCPUs (AMD EPYC).", "Our DFT code, r²SCAN DFPT Γ-point phonons, permittivity and Born charges with their ground state (8 atoms, 200 k-points, further k-points of its own for the field's response): 4.8 min on 16 vCPUs (AMD EPYC).", "pydefect, finite-size charge corrections, 135 runs: 2 to 3 s each on 4 vCPUs, summing to 5.0 min.", "Its runs, timed or not, include those on the perfect crystal, and any on an element, but not those behind its hull of competing phases."]}}